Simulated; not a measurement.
{"formula": "Ti13S24", "space_group": "P-1", "property": "orbital make-up of the electronic states", "method": {"name": "r²SCAN, with Löwdin's projections of the states", "program": "our DFT code", "known_error": "In our tests on 61 crystals, our DFT code and VASP agreed within 0.05 eV on a centre and 1 point on a share nine times in ten, but another choice of orbitals often changes a share by 10 to 60% of itself, and typically moves a centre by 0.1 eV, or by 0.3 for an early metal's d and 0.7 for a metal's p."}, "notes": ["Our DFT code projects the states on free atoms' orbitals, made orthogonal by Löwdin's method, and our own script averages over energy, so counts and shares are approximate.", "A shell's centre is the mean energy of the middle 80% of its filled states, over all its element's atoms, and its marks are the means around their 10% and 90% points. Its count includes its share of the bonds, so a formally empty shell has one too.", "Energies are from the Fermi level, and states are counted down to −17 eV. A shell may have gaps between its marks, so its centre is a mean and needn't be a level. Weight in a distant band can pull a mark far out, and the centre too.", "Densities of states are of both spins, and are converged to about 5%, except beside narrow peaks and in dips. Those at the Fermi level are averaged over about 0.1 eV, so beside a steep edge they take in its tail.", "The rest of the states lies in shells that aren't named, such as most elements' outer s, or in no orbital, as between the atoms. Most metals' empty p shells aren't projected on, so their neighbours' counts and shares take in part of that weight."], "structure": {"cell": {"a": 9.003, "b": 9.011, "c": 10.272, "alpha": 67.66, "beta": 67.59, "gamma": 82.44}, "sites": [["Ti", "1a", 0, 0, 0], ["Ti", "1c", 0, 0.5, 0], ["Ti", "1d", 0.5, 0, 0], ["Ti", "2i", 0.0046, 0.5016, 0.6599], ["Ti", "2i", 0.2456, 0.2594, 0.1679], ["Ti", "2i", 0.2492, 0.2555, 0.4963], ["Ti", "2i", 0.253, 0.2503, 0.8319], ["Ti", "2i", 0.4898, 0.0057, 0.333], ["S", "2i", 0.0383, 0.701, 0.7533], ["S", "2i", 0.039, 0.7043, 0.4187], ["S", "2i", 0.0421, 0.7084, 0.0834], ["S", "2i", 0.2079, 0.0415, 0.0841], ["S", "2i", 0.2083, 0.0414, 0.7502], ["S", "2i", 0.21, 0.0488, 0.4133], ["S", "2i", 0.2861, 0.4566, 0.2533], ["S", "2i", 0.287, 0.4542, 0.9191], ["S", "2i", 0.2888, 0.454, 0.5858], ["S", "2i", 0.4632, 0.7971, 0.2468], ["S", "2i", 0.4668, 0.7967, 0.9134], ["S", "2i", 0.4675, 0.7983, 0.5767]], "relaxed_in": "r²SCAN", "starting_structure": "a calculated one from the Materials Project"}, "values": {"filled_shells": {"Ti 3d": {"electrons_per_atom": 2.7, "centre_eV": null, "lower_mark_eV": null, "upper_mark_eV": -1.1}, "S 3p": {"electrons_per_atom": 4.6, "centre_eV": -3.55, "lower_mark_eV": -5.3, "upper_mark_eV": -1.8}}, "states_at_the_fermi_level_per_eV_per_atom": 0.4, "mean_states_per_eV_per_atom_in_ranges_from_the_fermi_level": {"−1.5 to 0 eV": 0.17, "−0.3 to 0 eV": 0.3, "0 to 0.3 eV": 0.58, "0 to 1.5 eV": 0.97}, "shares_at_the_fermi_level_percent": {"Ti 3d": 80, "S 3p": 16, "the rest": 5}, "states_at_the_fermi_level_per_eV_per_atom_of_its_element": {"Ti 3d": 0.91, "S 3p": 0.096}}, "ground_state": {"method": "r²SCAN", "program": "our DFT code", "energy_above_hull_meV_per_atom": 0, "magnetic_order": "none"}, "notes_on_the_results": {"notes": ["Part of Ti 3d lies far down, among the s bands, which pull its lower mark down to −8.3 eV, and can pull its centre too, which comes out at −3.58 eV, so neither is given as a value.", "Within 1.5 eV of the Fermi level the density of states, per eV and atom and averaged over about 0.1 eV, is highest (1.85) at +1.35 eV. Within 1.5 eV of the Fermi level it is lowest (0.002) at −0.55 eV."]}, "run_times": {"this_property": ["Our DFT code, r²SCAN single point with density of states (37 atoms, 100 k-points, 8×8×8 k-mesh for the density of states): 7.1 min on 16 vCPUs (AMD EPYC)."]}}